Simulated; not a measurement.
{"formula": "BeNiPdO4", "space_group": "Imma", "property": "altermagnetism and spin splitting", "method": {"name": "r²SCAN+U (U = 2.4 eV on Ni)", "program": "dft", "known_error": "Its classing of a given order agreed with a second analysis for all 137 antiferromagnets in our tests, so it is as sure as the calculated order and structure."}, "notes": ["The remaining notes are on the crystal's structure and ground state.", "In our tests on oxides of divalent Mn or Ni, the gap in r²SCAN with a U was mostly too narrow, by up to 1.8 eV.", "r²SCAN+U can choose the wrong magnetic order, or give one to a crystal that really has none."], "structure": {"cell": {"a": 5.604, "b": 5.757, "c": 8.079}, "sites": [["Be", "4e", 0, 0.25, 0.6478], ["Ni", "4c", 0.25, 0.25, 0.25], ["Pd", "4a", 0, 0, 0], ["O", "8h", 0, 0.0067, 0.7514], ["O", "8i", 0.2488, 0.25, 0.5065]], "relaxed_in": "r²SCAN+U (U = 2.4 eV on Ni)", "starting_structure": "a calculated one from the Alexandria database"}, "values": {"is_altermagnet": false, "largest_spin_moment_within_a_sphere_μB": 1.68, "best_other_order_less_best_altermagnet_meV_per_magnetic_atom": -12}, "ground_state": {"method": "r²SCAN+U", "program": "dft", "energy_above_hull_meV_per_atom": 101, "magnetic_order": "antiferromagnetic"}, "notes_on_the_results": {"notes": ["In the calculated order, spins are parallel out to 2.80 Å, and opposed in all of the Ni–Ni pairs at 4.96 Å and in none at 5.60 Å. The real crystal's pattern can be another.", "It isn't an altermagnet, since a translation takes one spin's atoms to the other's, which makes the two spins' bands the same at every k-point. Of the orders that were searched, the best altermagnet lies 12 meV per Ni higher. That compares the best order of each sort on the structure and k-points of the search's rougher runs, and so leaves out what each gains by relaxing."]}}